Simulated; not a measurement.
{"material": "amorphous SiO₂/largely crystalline HfO₂ with an oxide layer of 75% Zr and 25% Gd", "family": "dipole layers between amorphous silica and largely crystalline hafnia", "design": {"dopant": "Gd", "codopant": "Zr", "share": 75}, "added_cations_1e14_per_cm2": {"Gd": 1.81, "Zr": 5.44}, "method": "Learned potentials made this structure. NEP89 quenched the two films, and PET-MAD relaxed them, and then, with every mass set to 25 u, melted the middle of the stack at 5000 K, held it at 3200 K for 4.5 ps, cooled it to 1400 K in 9 ps and then to 100 K, and relaxed it. r²SCAN in VASP at 420 eV (PAW, Γ point, dipole correction) then relaxed it for up to 12 steps, towards 0.12 eV/Å. Atoms tagged 0 stayed where the potentials put them, and those tagged 2 moved as one body. A threshold shift is the vacuum step of a blank, which is the same stack with a layer of HfO₂, less this stack's. The learned potential is poor for open 4f shells, so it melted Y in place of Gd, and only the DFT relaxation tells the two apart. There Gd is trivalent, with its 4f electrons held in the core, so their levels are left out of the gap. Our DFT code has no PAW file of Eu, Gd or Yb with 4f in the core, so VASP calculated these cells. The undoped ones are our DFT code's.", "check_against_measurements": "This method missed its check: for six elements, differences between mean shifts were 0.32 V off, where 0.25 was allowed and predicting no change gives 0.44. That supports a large change's direction, and not its size. The other quantities are unchecked. Measured with Gd alone, in other stacks: about −0.35 V from a cap of unknown dose, though +0.11 V without the gate's silicon overlayer (Caraveo-Frescas et al., Applied Physics Letters, 2012). No measured shift was compared for Zr.", "limits": "There is no silicon channel, gate metal or fixed charge, and the layer was put at the interface by hand. The potentials have no explicit long-range electrostatics. PET-MAD's energies favour large dipoles more than r²SCAN's do, so it probably exaggerates differences between layers. The slab's free faces can set its gap. The melt's height is fixed by an assumed volume for each oxide, which the added thickness mostly repeats.", "note": "This is one small glass. Its step scatters from glass to glass by 0.6 to 1.2 V, depending on the layer, so only the mean of many is a prediction. A state's shares are of its weight inside VASP's PAW spheres, and another division would give other shares.", "zero_of_the_shifts": "The blank only adds HfO₂ to HfO₂, which should shift nothing, yet its vacuum step lies 0.26 ± 0.05 V from that of the stack with no layer, for an unknown cause. So the zero of these shifts is unsure by about that much, and those from the blank were mostly more negative than the measured ones. This layer's mean shift is negative from the blank and positive from the stack with no layer, so the calculation doesn't show which way it moves a threshold.", "threshold_shift_of_all_cells_V": {"mean": -0.094, "standard_error": 0.072, "cells": 128, "mean_from_the_stack_with_no_layer": 0.171}, "r2SCAN": {"vacuum_step_hafnia_less_silica_eV": -2.047, "slab_gap_eV": 3.975, "highest_filled_state_shares": {"O": 0.9, "Si": 0.0, "Hf": 0.04, "Gd": 0.04, "Zr": 0.01}, "lowest_empty_state_shares": {"O": 0.11, "Si": 0.0, "Hf": 0.28, "Gd": 0.04, "Zr": 0.57}, "threshold_shift_V": 0.757, "largest_force_left_eV_per_angstrom": 0.051, "dopants": {"Gd": {"effective_coordination_number": 5.06, "oxygen_bond_angstrom": 2.278, "share_of_its_oxygens_on_Si": 0.3, "share_of_its_oxygens_on_Hf": 0.5}, "Zr": {"effective_coordination_number": 5.4, "oxygen_bond_angstrom": 2.104, "share_of_its_oxygens_on_Si": 0.35, "share_of_its_oxygens_on_Hf": 0.48}}, "Si_O_Si_bridges": 43, "oxygens_on_one_Si": 10, "O_O_bonds": 0}, "structure_from_the_learned_potentials": {"cell_angstrom": [10.5, 10.5, 29.0], "elements": "O Si O Si O O O Si Si Si Si O O O O O O O Si O O O O O O O O Si Si O O O Si Si Si Si O O O O O Si O Si Si O O Si O O O Si Si Si O O Si O O O O O O O O O O Si Si O O Si O O O Hf Hf O O O O Hf Hf O O Hf O O O Hf Hf O Hf O O O O O O Hf Hf Hf O Hf Hf O O O O O O O O O Hf Hf Hf O O O O Hf Hf O O O Hf O O Hf O Hf Hf O Hf O O O O Hf O O O O Gd Zr Zr O Zr O Zr O O O O O O Gd O Zr O O O O O Zr O", "tags": "00011100100010000111001100100010110000110000111000011111110011111011111012211122112222122111112111222211121111111112222122222211112121212212222211111111111111111111111", "positions_angstrom": [[5.39, 8.342, 5.685], [2.246, 3.444, 5.769], [2.34, 6.485, 7.753], [0.693, 8.895, 10.99], [8.751, 4.821, 10.471], [6.539, 9.685, 12.792], [1.194, 2.421, 5.051], [0.856, 8.887, 6.267], [7.344, 4.256, 9.903], [4.861, 2.137, 6.383], [2.404, 6.354, 6.124], [0.125, 1.775, 7.376], [9.863, 9.062, 10.052], [1.341, 10.381, 5.83], [5.27, 7.155, 8.0], [6.27, 3.005, 6.395], [5.158, 4.375, 8.244], [4.074, 2.995, 10.319], [1.512, 1.419, 11.187], [4.65, 5.034, 15.613], [3.773, 2.955, 5.476], [7.704, 4.504, 8.279], [0.736, 9.012, 14.736], [3.596, 7.705, 20.021], [3.962, 6.274, 5.755], [1.108, 8.76, 7.865], [1.957, 8.209, 10.16], [6.443, 4.4, 7.248], [5.823, 9.786, 6.298], [7.312, 9.922, 5.71], [7.565, 10.299, 10.357], [1.628, 7.661, 5.529], [5.615, 4.477, 12.522], [4.393, 2.0, 11.576], [0.986, 2.712, 8.356], [5.941, 8.342, 8.856], [6.418, 5.698, 6.256], [5.719, 9.681, 7.927], [2.881, 1.67, 12.047], [0.421, 8.007, 12.325], [4.353, 1.982, 7.934], [0.433, 1.247, 5.873], [5.031, 0.62, 5.825], [8.786, 10.09, 6.262], [0.763, 7.566, 13.853], [5.511, 8.678, 10.382], [6.558, 4.939, 13.811], [1.553, 7.498, 8.766], [9.752, 8.802, 5.999], [9.444, 0.815, 5.41], [1.853, 4.984, 5.434], [0.106, 3.687, 12.636], [10.314, 5.086, 10.056], [6.237, 5.378, 15.382], [1.18, 10.363, 11.402], [0.342, 2.261, 11.9], [6.22, 9.934, 11.248], [6.575, 2.784, 9.662], [0.121, 3.906, 9.003], [8.699, 10.322, 7.878], [7.586, 8.147, 8.887], [6.331, 4.867, 11.097], [5.344, 2.847, 12.593], [0.331, 6.467, 9.362], [1.572, 1.818, 9.601], [2.088, 3.343, 7.368], [0.484, 4.851, 11.542], [8.479, 9.475, 9.288], [5.032, 2.963, 9.051], [6.978, 4.135, 16.237], [5.14, 0.658, 11.117], [5.295, 6.881, 6.398], [6.41, 9.068, 18.357], [7.756, 0.584, 23.945], [7.428, 9.334, 22.132], [4.793, 5.899, 19.853], [7.009, 0.671, 18.155], [9.893, 1.423, 15.346], [10.197, 0.589, 23.894], [4.899, 9.34, 21.935], [8.084, 10.223, 16.561], [7.298, 4.115, 18.521], [1.066, 4.084, 22.42], [2.505, 4.083, 23.947], [4.946, 7.589, 23.894], [8.902, 5.834, 23.52], [8.722, 5.636, 17.939], [7.756, 4.084, 23.949], [2.179, 2.334, 22.132], [9.811, 2.278, 19.674], [9.848, 9.328, 19.898], [3.278, 5.849, 18.418], [7.521, 7.427, 17.717], [5.497, 0.569, 16.836], [2.506, 0.583, 23.946], [9.315, 7.893, 16.751], [8.744, 7.664, 19.558], [3.192, 2.391, 18.155], [7.428, 2.336, 22.133], [3.65, 5.834, 23.521], [3.651, 9.333, 23.52], [6.316, 4.086, 22.422], [2.217, 6.854, 14.078], [9.787, 5.856, 19.846], [2.042, 0.63, 18.532], [2.178, 9.334, 22.132], [9.82, 3.998, 16.003], [6.011, 7.576, 20.404], [0.777, 7.665, 20.261], [0.785, 4.03, 20.236], [0.708, 5.864, 18.46], [6.093, 4.118, 20.276], [8.358, 2.341, 18.127], [4.134, 5.064, 12.848], [4.598, 2.329, 19.834], [1.065, 0.584, 22.421], [8.902, 2.335, 23.522], [10.197, 4.09, 23.891], [10.151, 2.341, 21.936], [0.782, 0.652, 20.224], [7.757, 7.584, 23.946], [1.066, 7.584, 22.418], [8.901, 9.334, 23.521], [2.506, 7.583, 23.944], [10.15, 9.343, 21.935], [10.149, 5.843, 21.935], [4.895, 9.257, 19.792], [6.199, 5.905, 18.369], [8.718, 0.422, 19.654], [2.115, 7.49, 18.652], [2.178, 5.833, 22.132], [2.1, 4.153, 18.644], [6.315, 7.584, 22.42], [6.739, 1.776, 14.846], [6.315, 0.584, 22.42], [1.689, 7.466, 16.676], [7.428, 5.833, 22.134], [10.197, 7.589, 23.891], [6.053, 0.626, 20.111], [3.651, 2.333, 23.522], [4.901, 2.34, 21.938], [4.946, 4.088, 23.893], [4.947, 0.586, 23.892], [4.899, 5.843, 21.937], [6.302, 10.068, 14.917], [2.634, 9.13, 15.89], [8.423, 2.868, 14.973], [4.278, 9.252, 15.018], [10.381, 5.933, 16.444], [0.686, 2.378, 18.119], [10.034, 9.864, 16.272], [3.552, 0.511, 19.894], [3.096, 9.296, 18.004], [10.216, 6.547, 14.536], [1.15, 3.848, 13.891], [5.855, 2.618, 18.255], [8.761, 4.08, 19.987], [5.0, 2.576, 16.137], [0.371, 9.657, 18.166], [1.096, 2.662, 15.826], [9.111, 3.555, 13.254], [1.71, 4.576, 16.504], [3.558, 4.063, 20.089], [6.77, 6.827, 15.87], [1.691, 0.48, 16.385], [2.936, 4.942, 14.431], [3.053, 2.826, 15.168]]}, "structure_after_r2SCAN": {"cell_angstrom": [10.5, 10.5, 29.0], "elements": "O Si O Si O O O Si Si Si Si O O O O O O O Si O O O O O O O O Si Si O O O Si Si Si Si O O O O O Si O Si Si O O Si O O O Si Si Si O O Si O O O O O O O O O O Si Si O O Si O O O Hf Hf O O O O Hf Hf O O Hf O O O Hf Hf O Hf O O O O O O Hf Hf Hf O Hf Hf O O O O O O O O O Hf Hf Hf O O O O Hf Hf O O O Hf O O Hf O Hf Hf O Hf O O O O Hf O O O O Gd Zr Zr O Zr O Zr O O O O O O Gd O Zr O O O O O Zr O", "tags": "00011100100010000111001100100010110000110000111000011111110011111011111012211122112222122111112111222211121111111112222122222211112121212212222211111111111111111111111", "positions_angstrom": [[5.39, 8.342, 5.685], [2.246, 3.444, 5.769], [2.34, 6.485, 7.753], [0.7, 8.972, 10.893], [8.746, 4.835, 10.448], [6.611, 9.665, 12.718], [1.194, 2.421, 5.051], [0.856, 8.887, 6.267], [7.345, 4.267, 9.875], [4.861, 2.137, 6.383], [2.404, 6.354, 6.124], [0.125, 1.775, 7.376], [9.878, 9.134, 9.973], [1.341, 10.381, 5.83], [5.27, 7.155, 8.0], [6.27, 3.005, 6.395], [5.158, 4.375, 8.244], [4.075, 3.026, 10.311], [1.54, 1.466, 11.167], [4.674, 5.262, 15.4], [3.773, 2.955, 5.476], [7.704, 4.504, 8.279], [0.739, 9.163, 14.485], [3.667, 7.92, 19.712], [3.962, 6.274, 5.755], [1.108, 8.76, 7.865], [1.975, 8.233, 10.136], [6.443, 4.4, 7.248], [5.823, 9.786, 6.298], [7.312, 9.922, 5.71], [7.555, 10.338, 10.312], [1.628, 7.661, 5.529], [5.567, 4.632, 12.375], [4.403, 2.066, 11.587], [0.986, 2.712, 8.356], [5.941, 8.342, 8.856], [6.418, 5.698, 6.256], [5.719, 9.681, 7.927], [2.896, 1.703, 12.056], [0.332, 8.05, 12.16], [4.353, 1.982, 7.934], [0.433, 1.247, 5.873], [5.031, 0.62, 5.825], [8.786, 10.09, 6.262], [0.758, 7.689, 13.662], [5.484, 8.725, 10.363], [6.537, 5.195, 13.585], [1.553, 7.498, 8.766], [9.752, 8.802, 5.999], [9.444, 0.815, 5.41], [1.853, 4.984, 5.434], [0.113, 3.786, 12.523], [10.294, 5.128, 9.993], [6.256, 5.619, 15.152], [1.194, 10.412, 11.375], [0.37, 2.338, 11.842], [6.223, 9.969, 11.205], [6.578, 2.787, 9.669], [0.121, 3.906, 9.003], [8.699, 10.322, 7.878], [7.583, 8.146, 8.907], [6.283, 4.956, 10.949], [5.318, 2.995, 12.583], [0.291, 6.509, 9.3], [1.616, 1.835, 9.584], [2.088, 3.343, 7.368], [0.509, 4.948, 11.452], [8.468, 9.492, 9.265], [5.036, 2.962, 9.046], [7.027, 4.366, 15.975], [5.175, 0.727, 11.17], [5.295, 6.881, 6.398], [6.478, 9.272, 18.054], [7.816, 0.818, 23.594], [7.488, 9.568, 21.781], [4.854, 6.123, 19.523], [7.08, 0.903, 17.897], [9.973, 1.565, 15.136], [10.257, 0.823, 23.543], [4.959, 9.574, 21.584], [8.171, 10.427, 16.401], [7.358, 4.329, 18.223], [1.126, 4.318, 22.07], [2.565, 4.317, 23.596], [5.006, 7.823, 23.543], [8.962, 6.068, 23.17], [8.773, 5.852, 17.666], [7.816, 4.318, 23.598], [2.239, 2.568, 21.782], [9.886, 2.502, 19.358], [9.906, 9.554, 19.58], [3.334, 6.065, 18.125], [7.579, 7.639, 17.47], [5.505, 0.732, 16.668], [2.566, 0.817, 23.596], [9.342, 8.085, 16.477], [8.817, 7.885, 19.264], [3.256, 2.596, 17.868], [7.488, 2.569, 21.782], [3.71, 6.067, 23.171], [3.711, 9.566, 23.169], [6.376, 4.32, 22.071], [2.245, 7.059, 13.883], [9.832, 6.07, 19.541], [2.121, 0.824, 18.228], [2.238, 9.568, 21.781], [9.893, 4.143, 15.84], [6.077, 7.797, 20.059], [0.835, 7.912, 19.946], [0.85, 4.23, 19.921], [0.78, 6.067, 18.211], [6.159, 4.347, 19.954], [8.431, 2.569, 17.805], [4.083, 5.219, 12.641], [4.659, 2.542, 19.503], [1.125, 0.818, 22.07], [8.962, 2.569, 23.171], [10.257, 4.323, 23.54], [10.211, 2.575, 21.586], [0.855, 0.864, 19.907], [7.817, 7.818, 23.595], [1.126, 7.818, 22.068], [8.961, 9.568, 23.17], [2.566, 7.817, 23.594], [10.21, 9.577, 21.584], [10.21, 6.077, 21.584], [4.939, 9.476, 19.446], [6.262, 6.108, 18.064], [8.797, 0.661, 19.353], [2.172, 7.697, 18.37], [2.238, 6.067, 21.781], [2.179, 4.366, 18.351], [6.376, 7.818, 22.07], [6.847, 1.848, 14.699], [6.375, 0.818, 22.069], [1.707, 7.642, 16.421], [7.489, 6.067, 21.784], [10.257, 7.823, 23.54], [6.117, 0.84, 19.806], [3.711, 2.567, 23.172], [4.961, 2.574, 21.587], [5.006, 4.322, 23.542], [5.007, 0.82, 23.542], [4.96, 6.077, 21.586], [6.376, 10.062, 14.813], [2.66, 9.281, 15.599], [8.486, 2.987, 14.854], [4.322, 9.359, 14.766], [10.425, 6.086, 16.221], [0.77, 2.558, 17.836], [10.09, 10.047, 16.014], [3.628, 0.72, 19.572], [3.153, 9.48, 17.713], [10.23, 6.648, 14.327], [1.165, 3.997, 13.751], [5.94, 2.833, 17.962], [8.832, 4.29, 19.671], [5.076, 2.728, 15.822], [0.458, 9.852, 17.881], [1.175, 2.808, 15.604], [9.11, 3.674, 13.121], [1.782, 4.769, 16.266], [3.637, 4.277, 19.768], [6.782, 7.084, 15.622], [1.776, 0.66, 16.101], [2.942, 5.133, 14.261], [3.098, 3.009, 14.924]]}, "run_times": ["melt and quench of 2 cells with the learned potential PET-MAD, 64 runs (167 atoms): 2,199 to 8,080 s each on 4 vCPUs (AMD EPYC, Intel Xeon).", "r²SCAN relaxation in VASP, 128 runs (167 atoms): 835 to 5,429 s each on 16 vCPUs (AMD EPYC, Intel Xeon).", "HSE06 single point in VASP, 4 runs (167 atoms): 1,705 to 3,071 s each on 16 vCPUs (AMD EPYC, Intel Xeon)."]}